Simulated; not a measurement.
{"formula": "Pb2MgReO6", "space_group": "Fm-3m", "property": "orbital make-up of the electronic states", "method": {"name": "r²SCAN, with Löwdin's projections of the states", "program": "our DFT code", "known_error": "In our tests on 61 crystals, our DFT code and VASP agreed within 0.05 eV on a centre and 1 point on a share nine times in ten, but another choice of orbitals often changes a share by 10 to 60% of itself, and typically moves a centre by 0.1 eV, or by 0.3 for an early metal's d and 0.7 for a metal's p."}, "notes": ["Our DFT code projects the states on free atoms' orbitals, made orthogonal by Löwdin's method, and our own script averages over energy, so counts and shares are approximate.", "A shell's centre is the mean energy of the middle 80% of its filled states, over all its element's atoms, and its marks are the means around their 10% and 90% points. Its count includes its share of the bonds, so a formally empty shell has one too.", "What a shell has below the lowest energy that is counted, as in the 2s bands of N, O and F, is left out, so its count can be short.", "Energies are from the Fermi level, and states are counted down to −12 eV, or −17 for Pb 6s. A shell may have gaps between its marks, so its centre is a mean and needn't be a level. Weight in a distant band can pull a mark far out, and the centre too.", "Densities of states are of both spins, and are converged to about 5%, except beside narrow peaks and in dips. Those at the Fermi level are averaged over about 0.1 eV, so beside a steep edge they take in its tail.", "The rest of the states lies in shells that aren't named, such as most elements' outer s, or in no orbital, as between the atoms. Most metals' empty p shells aren't projected on, so their neighbours' counts and shares take in part of that weight.", "These states are calculated without spin–orbit coupling, which would split Pb 6p and Re 5d.", "The remaining notes are on the crystal's structure and ground state.", "Without a U, r²SCAN can turn an insulating oxide or halide with moments into a metal.", "The magnetic orders were compared without spin–orbit coupling, which is strong on Re, and can change which is lowest.", "r²SCAN can give a metal moments that are too large, or that the real one lacks, and can choose the wrong order."], "caution": "The crystal's structure or ground state is in some doubt; see the notes after the results.", "structure": {"cell": {"a": 7.947}, "sites": [["Pb", "8c", 0.25, 0.25, 0.25], ["Mg", "4a", 0, 0, 0], ["Re", "4b", 0.5, 0.5, 0.5], ["O", "24e", 0.2596, 0, 0]], "relaxed_in": "r²SCAN", "starting_structure": "a calculated one from the Materials Cloud three-dimensional crystals database, as copied in the data set Massive Atomic Diversity"}, "values": {"filled_shells": {"Pb 6s": {"electrons_per_atom": 1.9, "centre_eV": -7.89, "lower_mark_eV": -9.7, "upper_mark_eV": -3.3}, "Pb 6p": {"electrons_per_atom": 0.9, "centre_eV": -5.34, "lower_mark_eV": -7.8, "upper_mark_eV": -2.2}, "Re 5d": {"electrons_per_atom": 4.0, "centre_eV": -6.3, "lower_mark_eV": -8.5, "upper_mark_eV": -1.0}, "O 2p": {"electrons_per_atom": 5.0, "centre_eV": -4.69, "lower_mark_eV": -7.7, "upper_mark_eV": -2.9}}, "states_at_the_fermi_level_per_eV_per_atom": 0.32, "mean_states_per_eV_per_atom_in_ranges_from_the_fermi_level": {"−1.5 to 0 eV": 0.067, "−0.3 to 0 eV": 0.21, "0 to 0.3 eV": 0.41, "0 to 1.5 eV": 0.34}, "shares_at_the_fermi_level_percent": {"Re 5d": 54, "O 2p": 32, "Pb 6p": 11, "Pb 6s": 1, "the rest": 2}, "states_at_the_fermi_level_per_eV_per_atom_of_its_element": {"Pb 6s": 0.008, "Pb 6p": 0.17, "Re 5d": 1.76, "O 2p": 0.17}}, "ground_state": {"method": "r²SCAN", "program": "our DFT code", "energy_above_hull_meV_per_atom": 18, "magnetic_order": "ferromagnetic"}, "notes_on_the_results": {"notes": ["Within 1.5 eV of the Fermi level the density of states, per eV and atom and averaged over about 0.1 eV, is highest (0.44) at +0.85 eV. It stays above half of that from −0.13 to +1.28 eV. Unaveraged, it is under 0.002, as in a gap or a very light band, from about −2.23 to −0.83 eV.", "The remaining notes are on the crystal's structure and ground state.", "The Re ions lie on a symmetry axis and, by a rough count from the net moment, may have their d level partly filled. Uniform strains that split it led to no clearly lower state, but no run started from a Jahn–Teller distortion that alternates from ion to ion. So r²SCAN could have missed a gap that needs such a distortion, or an order of the orbitals or charges."]}, "run_times": {"this_property": ["Our DFT code, r²SCAN single point with density of states (10 atoms, 8×8×8 k-mesh, 14×14×14 k-mesh for the density of states, spin-polarised): 13 s on 16 vCPUs (AMD EPYC)."]}}